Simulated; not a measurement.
{"formula": "GdRh2", "space_group": "Fd-3m", "property": "relaxed structure and ground state", "method": {"name": "r²SCAN0", "program": "dft", "in_general": "The crystal is relaxed with density functional theory in a plane-wave PAW code, using r²SCAN0, a hybrid of r²SCAN with a quarter of exact exchange, with spin. DFT starts from a learned potential's guess (PET-MAD or PET-OMat) where that lies near the starting structure, and from the starting structure too where the guess goes far. A few collinear magnetic orders are tried wherever a moment survives, and the relaxation keeps the starting symmetry unless such an order lowers it. All this is at 0 K, for perfectly ordered crystals, without zero-point energy, spin–orbit coupling, a Hubbard U or long-range dispersion forces. Here r²SCAN relaxes each crystal first and searches its magnetic orders. r²SCAN0 then relaxes it again on a coarser k-mesh, and its energy is corrected to the usual mesh by the change that r²SCAN shows between the two. In HSE06, where we tested it, that leaves an error of about 2 meV per atom in an insulator, and up to 20 in a metal. Where both functionals give a crystal no moments and a gap of over 0.15 eV, and r²SCAN shows that the coarser mesh displaces its structure, that is corrected in the same way."}, "notes": ["r²SCAN0 began from r²SCAN's result, and ran on a coarser k-mesh. Its energy is corrected to the usual mesh by the change that r²SCAN shows between the two, which in a metal leaves it uncertain by 5 to 20 meV per atom."], "structure": {"origin_choice": 2, "cell": {"a": 7.488}, "sites": [["Gd", "8a", 0.125, 0.125, 0.125], ["Rh", "16d", 0.5, 0.5, 0.5]], "relaxed_in": "r²SCAN0", "starting_structure": "a calculated one from the Materials Project", "before_relaxation": {"space_group": "Fd-3m", "origin_choice": 2, "cell": {"a": 7.531}, "sites": [["Gd", "8a", 0.125, 0.125, 0.125], ["Rh", "16d", 0.5, 0.5, 0.5]]}}, "values": {"volume_Å3_per_atom": 17.49, "density_g_per_cm3": 11.49, "formation_energy_eV_per_atom": -0.843, "band_gap_eV": 0.0, "magnetic_order": "ferromagnetic", "net_spin_moment_μB_per_formula_unit": 6.81, "largest_atomic_spin_moment_μB": 7.19}, "notes_on_the_results": {"notes": ["Relaxed GdRh₂: space group Fd-3m, 6 atoms in the primitive cell, 17.49 Å³ per atom, 11.49 g/cm³", "Neighbours: Gd has 12 Rh at 3.10 Å and 4 Gd at 3.24 Å. Rh has 6 Rh at 2.65 Å and 6 Gd at 3.10 Å [icosahedron].", "Formation energy: −0.843 eV per atom, from hcp Gd (space group P6_3/mmc, antiferromagnetic in the lowest state that our search found in r²SCAN0, unlike the real metal) and fcc Rh (space group Fm-3m).", "Magnetism: undecided, since r²SCAN0 can't rank its best parallel and opposed orders. The results here are for the one that is ferromagnetic, with a net moment of 6.81 μB per formula unit (μ₀M = 1.513 T). The moments within atomic spheres, whose radii are about 0.4 of each atom's shortest bond and so grow with it, are Gd 7.19, Rh −0.30 μB. The opposed moments on Rh are too small to count in the order's name, and over 0.5 μB they would make it ferrimagnetic. r²SCAN searched the magnetic orders from six collinear starts, and its best with opposed spins was then relaxed in r²SCAN0 too. In r²SCAN0 that lies 26 meV per Gd above parallel spins, give or take 60 on these k-meshes, which is too little to rank them. In r²SCAN itself, the best order with opposed spins lies 17.1 meV per Gd above parallel spins.", "r²SCAN had relaxed the crystal to 17.74 Å³ per atom.", "Band gap (r²SCAN0): none, so it is a metal."]}, "run_times": {"this_calculation": ["r²SCAN single point, 11 runs (spin-polarised): from 6 s (6 atoms, 5×5×5 k-mesh) to 26 s (12 atoms, 256 k-points, light settings) on 4 vCPUs, summing to 2.5 min.", "r²SCAN single point, 4 runs (spin-polarised): from 13 s (12 atoms, 216 k-points, light settings) to 27 s (24 atoms, 108 k-points, light settings) on 16 vCPUs (AMD EPYC), summing to 72 s.", "r²SCAN relaxation (6 atoms, 7×7×7 k-mesh, spin-polarised, 5 steps): 14 s on 4 vCPUs (AMD EPYC).", "r²SCAN0 single point, 4 runs (spin-polarised): from 41 s (6 atoms, 128 k-points) to 5.6 min (12 atoms, 64 k-points) on 16 vCPUs (AMD EPYC), summing to 11 min.", "PBEsol+U single point, 3 runs (spin-polarised): from 5 s (6 atoms, 3×3×3 k-mesh) to 14 s (12 atoms, 16 k-points) on 4 vCPUs (Intel Xeon), summing to 24 s.", "PBEsol+U search for the lowest filling of the orbitals, 2 runs (spin-polarised, light settings): 7 s (6 atoms, 3×3×3 k-mesh) and 70 s (12 atoms, 16 k-points) on 4 vCPUs (Intel Xeon).", "PBEsol+U single point (12 atoms, 16 k-points, spin-polarised): 8 s on 4 vCPUs (Intel Xeon).", "r²SCAN0 relaxation, 2 runs (spin-polarised): 2.5 min (6 atoms, 128 k-points, 4 steps) and 24 min (12 atoms, 64 k-points, 5 steps) on 16 vCPUs (Intel Xeon).", "Together these used 11 vCPU-hours."]}}